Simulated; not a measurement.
{"series": "CHC* → CH* + C* on CoSi(100)", "what_changes": "the layer that covers the face", "about": "These values are gathered from the members' own records, and the series may have further members that aren't given here. A pair of members is compared in the methods that have both. The methods disagree on it if two put it in opposite orders, each by more than any stated margin, and it's otherwise too close to tell if one is within that margin. Signs are counted likewise. A percentage is null where the mean size is within the margin. Agreement between methods doesn't show that they're right.", "quantities": [{"quantity": "the top above the reactants, in eV", "methods_and_checks": ["Plane-wave PAW DFT. rev-vdW-DF2 made the structures and vibrations, from starts that learned potentials proposed, and r²SCAN+rVV10, optB88-vdW and RPBE are single points on those structures. optB88-vdW is close kin to rev-vdW-DF2, so their agreement shows little. RPBE has no dispersion, so it binds large fragments too weakly, to the slab and to each other. A star marks what is adsorbed. Energies are electronic, with no zero-point energy unless they say so. PET-MAD ran with D3 dispersion. A covered cell keeps its whole layer, and no barrier to getting through that is counted. Against 15 barriers of small molecules on Ru, Rh, Ir and NiAl, derived from measurements (three are those of functionals that match molecular beams, one of them RPBE), the mean absolute error was 0.41 eV (46% of the mean size) in rev-vdW-DF2, 0.50 (55%) in r²SCAN+rVV10, 0.35 (39%) in optB88-vdW and 0.16 (18%) in RPBE. On average rev-vdW-DF2 put the 7 from the gas 0.56 eV (77%) too low, the 5 splittings on the surface 0.29 eV (31%) too low and the 3 recombinations 0.28 eV (22%) too high. In rev-vdW-DF2, 29 differences between them of over 0.2 eV (0.87 on average) were 58% off, and 86% had the right sign. So rev-vdW-DF2 missed our pass mark (0.2 eV and 25%, with differences under 50% off and 85% right in sign). RPBE met it. Trends between faces are barely tested. No measured case had a halogen, a precursor or a large ligand, or was on Mo or a silicide. That check is of clean faces. Among spectators only two values were checked, water's binding among O on Ru and CO's barrier to burning among O on Rh (with 0.44 of a layer, against the measured 0.5), and the mean absolute error was 0.18 eV (20% of the mean size) in rev-vdW-DF2, 0.33 (37%) in r²SCAN+rVV10, 0.18 (21%) in optB88-vdW and 0.27 (30%) in RPBE. These are too few for a pass."], "members": [{"member": "none", "rev-vdW-DF2": 1.47, "r²SCAN+rVV10": 1.49, "optB88-vdW": 1.55, "RPBE": 1.78}, {"member": "Si*, 15 in the cell, or 12.8 a nm²", "note": "Its own record lists doubts.", "rev-vdW-DF2": 1.35, "r²SCAN+rVV10": 1.37, "optB88-vdW": 1.31, "RPBE": 1.2}], "agreement": {"margin": 0.05, "all methods but RPBE": {"on_each_member's_sign": {"agree": 2, "disagree": 0}, "on_each_pair's_order": {"agree": 1, "disagree": 0}}, "all methods": {"on_each_member's_sign": {"agree": 2, "disagree": 0}, "on_each_pair's_order": {"agree": 1, "disagree": 0}}, "r²SCAN+rVV10 against rev-vdW-DF2": {"on_each_member's_sign": {"agree": 2, "disagree": 0}, "on_each_pair's_order": {"agree": 1, "disagree": 0}, "mean_difference": 0.02, "mean_absolute_difference_as_percent_of_the_mean_size": 1.4, "mean_absolute_difference_in_changes_between_members_as_percent_of_their_mean_size": 0.0}, "optB88-vdW against rev-vdW-DF2": {"on_each_member's_sign": {"agree": 2, "disagree": 0}, "on_each_pair's_order": {"agree": 1, "disagree": 0}, "mean_difference": 0.02, "mean_absolute_difference_as_percent_of_the_mean_size": 4.3, "mean_absolute_difference_in_changes_between_members_as_percent_of_their_mean_size": 100.0}, "RPBE against rev-vdW-DF2": {"on_each_member's_sign": {"agree": 2, "disagree": 0}, "on_each_pair's_order": {"agree": 1, "disagree": 0}, "mean_difference": 0.08, "mean_absolute_difference_as_percent_of_the_mean_size": 16.3, "mean_absolute_difference_in_changes_between_members_as_percent_of_their_mean_size": 383.3}}}]}